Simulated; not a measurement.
{"formula": "Li2CuN", "space_group": "Pnma", "property": "refractive index and optical absorption", "method": {"name": "r²SCAN by independent particles, moved to HSE06's gap, without excitons, local fields, phonons or spin–orbit coupling", "program": "our DFT code", "known_error": "In our tests on 54 crystals with direct gaps over 1.2 eV, it missed the refractive index measured below the gap by 3% on average, while Abbe numbers were about a quarter too high, and absorption near the edge was often only half the measured."}, "notes": ["The onsets share the error of HSE06's gap. In our tests on 80 compounds of Cu or Ag, HSE06 missed the measured gap by 0.35 eV on average, and was usually too narrow."], "caution": "Some of these results are doubtful; see the notes after them.", "values": {"refractive_index_at_long_wavelengths": 2.85, "electronic_permittivity": 8.1, "refractive_index_at_589_nm": 2.92, "refractive_index_at_589_nm_by_polarisation": {"along a": 3.35, "along b": 2.59, "along c": 2.88}, "birefringence_at_long_wavelengths": 0.573, "birefringence_at_589_nm": 0.755, "abbe_number": null, "onset_of_direct_absorption_at_1_per_μm_eV": 1.24, "onset_above_band_gap_eV": 0.41, "onset_of_direct_absorption_at_10_per_μm_eV": 1.59, "direct_absorption_at_589_nm_per_μm": 16, "efficiency_of_an_ideal_solar_cell_0.5_μm_thick_by_direct_absorption_percent": 18.6}, "structure": {"cell": {"a": 5.226, "b": 6.785, "c": 4.8}, "sites": [["Li", "8d", 0.1383, 0.0808, 0.205], ["Cu", "4c", 0.0923, 0.25, 0.7273], ["N", "4c", 0.3568, 0.25, 0.4772]], "relaxed_in": "r²SCAN", "starting_structure": "a calculated one from the Alexandria database"}, "ground_state": {"method": "r²SCAN", "program": "our DFT code", "energy_above_hull_meV_per_atom": 0, "magnetic_order": "none"}, "notes_on_the_results": {"notes": ["Every transition is moved up by 0.72 eV, which makes the least direct gap 1.19 eV, as in HSE06. The band gap in HSE06 is 0.83 eV, and without phonons nothing is absorbed between the two.", "The transition across r²SCAN's least direct gap, at Γ, is weak: its Kane energy 2|p|²/m is 0.40 eV, as a mean over polarisations (0.00 along a, 1.2 along b and 0.00 along c). The first transition at that point whose mean Kane energy is 1 eV or more lies 0.26 eV higher.", "Some polarisation reaches 1 per μm at 1.19 eV, and at 1.53 eV all of them do, a spread of 0.34 eV. By axis, it is first reached at 1.39 eV along a, 1.19 eV along b and 1.53 eV along c.", "Up to 8 eV, the mean ε₂, smoothed by 0.1 eV, has peaks of 5.2 at 1.8 eV, 7.8 at 3.9 eV and 6.7 at 6.2 eV.", "Light of 589 nm lies above the direct gap, so the index there is the real part of a complex one, which we haven't tested and which can change fast with the wavelength. The mean index rises by 0.0998 from 656 to 486 nm, for an Abbe number of 19.2, which doesn't count, since the crystal absorbs at or near those wavelengths.", "Sunlight (AM1.5G) offers 52.9 mA/cm² above the band gap of 0.83 eV, of which a film 500 nm thick on a mirror, with no reflection at its front, absorbs 37.7 by direct transitions. With only the radiative loss of a perfect absorber with that gap, a film's efficiency would be 18.6%. With so indirect a gap a real film also absorbs with a phonon's help, as silicon does, and could be far more efficient. That is as uncertain as the absorption near the edge.", "The shift exceeds the gap that it corrects, so the strength of the absorption near the edge is uncertain.", "The remaining notes are on the crystal's structure and ground state.", "An estimate puts this formula's other structure higher. It rests on a stored DFT result in VASP's r²SCAN, shifted by a fit to the scale of our DFT code's r²SCAN. Only the shift depends on a structure that a learned potential relaxed.", "In r²SCAN, a gap as narrow as this crystal's is often half the real one, or less."]}, "run_times": {"this_property": ["Our DFT code, HSE06 single point with band energies (16 atoms, 96 k-points, bands at 1 k-point): 26 s on 16 vCPUs (Intel Xeon).", "Our DFT code, HSE06 single point (16 atoms, 96 k-points): 27 s on 16 vCPUs (Intel Xeon).", "Our DFT code, r²SCAN single point with independent-particle optics (16 atoms, 200 k-points, 100-point k-mesh for the optics, 101 bands, k·p interpolation between the k-points): 1.8 min on 4 vCPUs (Intel Xeon).", "Our DFT code, r²SCAN single point with independent-particle optics (16 atoms, 200 k-points, 1 k-point for the optics, 19 empty bands): 43 s on 4 vCPUs (Intel Xeon).", "Together these used 24 vCPU-minutes."]}}